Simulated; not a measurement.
{"formula": "Y2Mo2O7", "space_group": "I4_1/a", "property": "surface energy and band edges", "of": {"face": "(1 0 1)", "terminations": ["3 O, with O at 0.22 Å beneath it as cut", "3 O, with YMo3 at 0.52 Å beneath it as cut"]}, "method": {"name": "r²SCAN+U (U = 2.7 eV on Mo) on a slab", "program": "dft"}, "notes": ["Those differ slightly, which adds to the error of any difference between the runs, and can by itself fail a check.", "The cut breaks 8.7 Y–O (2.23 to 2.53 Å) and 6.5 Mo–O (2.00 to 2.07 Å) bonds per nm², for the two new faces together.", "The slab's two sides differ, so its energy and stress are their means, and any pair of numbers is in the order of the terminations.", "With a U, the d or f electrons at a face may have several states, and no other was sought.", "The slab is bare and stoichiometric. A learned potential (PET-OMat) chose its cut.", "The remaining notes are on the crystal's structure and ground state.", "The gap in r²SCAN+U may be too narrow, but a U on Mo or W can also open a gap in a crystal that is really a metal.", "r²SCAN+U can choose the wrong magnetic order, or give one to a crystal that really has none.", "With a U, an order of the d orbitals can distort a crystal far more than it really does."], "caution": "Some of these results are doubtful; see the notes after them.", "structure": {"origin_choice": 2, "cell": {"a": 7.288, "c": 10.278}, "sites": [["Y", "8c", 0, 0, 0], ["Mo", "8d", 0, 0, 0.5], ["O", "4a", 0, 0.25, 0.125], ["O", "8e", 0, 0.25, 0.4129], ["O", "16f", 0.2102, 0.0337, 0.6334]], "relaxed_in": "r²SCAN+U (U = 2.7 eV on Mo)", "starting_structure": "a measured one from the Crystallography Open Database", "slab": {"atoms": 66, "thickness_A": 17.8, "surface_cell": {"a": 7.28, "b": 7.28, "gamma": 119.9}}}, "values": {"mean_surface_energy_J_per_m2": null, "ionisation_energy_eV": null, "electron_affinity_eV": null}, "ground_state": {"method": "r²SCAN+U", "program": "dft", "energy_above_hull_meV_per_atom": 0, "magnetic_order": "ferromagnetic"}, "notes_on_the_results": {"notes": ["As cut, the slab has an electric field inside, from a polar cut or from charge that passes between its sides, and it wasn't relaxed. Another termination of this face needn't have one. Such a field tilts a slab's levels, and makes its energy depend on its thickness. So its figures are unreliable, and none is given as a value.", "The remaining notes are on the crystal's structure and ground state.", "The crystal's relaxation began in space group Fd-3m with 22 atoms in the primitive cell, and didn't keep that symmetry.", "The gap depends on the magnetic order: on the k-points of the final runs in r²SCAN+U, an order with opposed spins at +9.6 meV per Mo has a gap about 0.3 eV wider than the given order's."], "on_the_method": {"known_error": "None applies, since it gives no value."}}, "run_times": {"this_property": ["The learned potential PET-OMat, first guess at the structure, which DFT may not use (22 atoms): 10 s on 4 vCPUs (Intel Xeon).", "The learned potential PET-OMat, screening and relaxations of candidate slabs, 6 runs: from 13 s (at most 96 atoms) to 5.0 min (at most 96 atoms, 8 faces) on 16 vCPUs (AMD EPYC), summing to 14 min.", "r²SCAN+U single point, 14 runs (spin-polarised): from 20 s (22 atoms, 96 k-points) to 21 min (110 atoms, 12 k-points, cell with vacuum) on 16 vCPUs (AMD EPYC), summing to 58 min.", "r²SCAN+U single point, 7 runs (spin-polarised, cell with vacuum): from 12 min (110 atoms, 12 k-points) to 77 min (110 atoms, 48 k-points) on 32 vCPUs, summing to 4.9 h.", "r²SCAN+U single point, with its SCF unconverged (110 atoms, 12 k-points, spin-polarised, cell with vacuum): 40 min on 32 vCPUs (AMD EPYC).", "r²SCAN+U single point, 4 runs (spin-polarised, cell with vacuum): from 30 min to 4.1 h (both of those: 110 atoms, 12 k-points) on 32 vCPUs, summing to 8.9 h.", "r²SCAN+U relaxation in a fixed cell, 5 runs (spin-polarised): from 76 s (22 atoms, 120 k-points, 7 steps) to 15 min (110 atoms, 12 k-points, cell with vacuum, 11 steps) on 16 vCPUs (AMD EPYC), summing to 37 min.", "r²SCAN+U single point with band energies (110 atoms, 12 k-points, bands at 17 k-points, spin-polarised, cell with vacuum): 6.2 min on 16 vCPUs (AMD EPYC).", "r²SCAN+U single point with band energies, 2 runs (22 atoms, bands at 1 k-point, spin-polarised): 10 s (3×3×3 k-mesh) and 16 s (4×4×4 k-mesh) on 4 vCPUs (AMD EPYC).", "HSE06 single point with band energies (22 atoms, 3×3×3 k-mesh, bands at 2 k-points, spin-polarised): 58 s on 16 vCPUs (AMD EPYC).", "PBEsol+U single point, 2 runs (22 atoms, 2×2×2 k-mesh, spin-polarised): 6 to 8 s each on 4 vCPUs.", "PBEsol+U search for the lowest filling of the orbitals (22 atoms, 2×2×2 k-mesh, spin-polarised, light settings): 31 s on 4 vCPUs (AMD EPYC 9R45).", "HSE06 single point with band energies (22 atoms, 3×3×3 k-mesh, bands at 2 k-points, spin-polarised): 81 s on 16 vCPUs (AMD EPYC).", "Together these used 493 vCPU-hours.", "These runs were for 8 cuts of its faces together."]}}